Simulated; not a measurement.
{"formula": "Cs2MnI2Br4", "space_group": "I4/mmm", "property": "effective masses", "method": {"name": "r²SCAN+U+rVV10 without spin–orbit coupling or phonons, as the bare bands' conductivity masses, averaged over each edge's carriers at 300 K", "program": "The DFT code and BoltzTraP2 26.3.1", "known_error": "We have no test on magnets, whose masses depend strongly on the functional and the U."}, "notes": ["A carrier's mass is the harmonic mean over directions.", "The distance to the next band is the least at one k-point, among the states within 0.1 eV of the edge.", "A density-of-states mass is that of one band with both spins which would hold as many carriers.", "Spin–orbit coupling splits a degenerate valence top, and can make the holes' density-of-states mass lighter.", "The moments are held in their order, which a real crystal may have lost at 300 K. Another order, even of nearly the same energy, can halve or double a heavy mass.", "These masses can depend strongly on the U, and with the same U two codes differed by a quarter in one of our tests. Real carriers in such a crystal may hop as small polarons, which are left out.", "Coordinates of k are in the reciprocal axes of the conventional cell.", "The remaining notes are on the crystal's structure and ground state.", "In our tests on five chlorides and bromides, the gap in r²SCAN with a U was up to 1.5 eV too narrow.", "With spin–orbit coupling a gap in r²SCAN+U+rVV10 is usually too narrow, so it needn't be nearer the real one than the gap without.", "r²SCAN+U+rVV10 can choose the wrong magnetic order, or give one to a crystal that really has none."], "caution": "Some of these results are doubtful; see the notes after them.", "values": {"electron_mass_mₑ": 0.42, "electron_masses_by_direction_mₑ": {"in the ab plane": 1.2, "along c": 0.18}, "electron_density_of_states_mass_mₑ": 0.37, "effective_density_of_conduction_states_at_300_K_per_cm3": 5.6e+18, "conduction_bottom_at": "zone-boundary point k = (0, 0, 1)", "distance_to_the_next_conduction_band_of_its_spin_eV": 0.07, "distance_to_the_conduction_bottom_of_the_other_spin_eV": 2.63, "hole_mass_mₑ": 0.99, "hole_masses_by_direction_mₑ": {"in the ab plane": 1.4, "along c": 0.63}, "hole_density_of_states_mass_mₑ": 2.9, "effective_density_of_valence_states_at_300_K_per_cm3": 1.2e+20, "valence_top_at": "Γ", "distance_to_the_next_valence_band_of_its_spin_eV": 0.0, "distance_to_the_valence_top_of_the_other_spin_eV": 0.02}, "structure": {"cell": {"a": 8.299, "c": 9.237}, "sites": [["Cs", "4d", 0, 0.5, 0.25], ["Mn", "2a", 0, 0, 0], ["I", "4e", 0, 0, 0.3234], ["Br", "8h", 0.2097, 0.2097, 0]], "relaxed_in": "r²SCAN+U+rVV10 (U = 1.7 eV on Mn)", "starting_structure": "a calculated one from the Alexandria database"}, "ground_state": {"method": "r²SCAN+U+rVV10", "program": "dft", "energy_above_hull_meV_per_atom": 109, "magnetic_order": "ferromagnetic"}, "notes_on_the_results": {"notes": ["Spin–orbit coupling, which is left out, takes much of r²SCAN+U+rVV10's gap, so the real masses may be far from these, and even several times lighter.", "Two bands of one spin meet at the valence top, to within 5 meV.", "The gap of these bands, 0.17 eV, is well under HSE06's, 0.61, but HSE06 can overstate the gaps of such compounds, so either may be the nearer.", "The real crystal may be a metal, without these band edges.", "The remaining notes are on the crystal's structure and ground state.", "The crystal's relaxation moved far from the starting structure."]}, "run_times": {"this_property": ["r²SCAN+U+rVV10 single point with band energies, 6 runs (9 atoms, 128 k-points, spin-polarised): from 14 s (bands at 27 k-points) to 44 s (bands at 246 k-points) on 16 vCPUs (Intel Xeon), summing to 3.4 min.", "BoltzTraP2, band interpolation and Boltzmann transport (9 atoms, 8 bands, 649 irreducible k-points): 13 s on 4 vCPUs (Intel Xeon).", "Together these used 55 vCPU-minutes."]}}